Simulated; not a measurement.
{"material": "Gd₅Si₃ on InP(001)", "family": "metallic compounds on III–V and II–VI semiconductors", "design": {"semiconductor": "InP", "face": "(001)", "contact": "Gd5Si3"}, "name": "Gd₅Si₃ on InP(001)", "semiconductor": "InP", "semiconductor_face": "(001)", "contact": "Gd5Si3", "contact_structure": "relaxed from COD 1533596", "contact_space_group": "P6_3/mcm", "spin": "none, so any magnetic order is left out", "terminating_element": null, "segregated_element": null, "method": "Periodic cells of alternating semiconductor and contact, each with two interfaces and its own orientation of the contact, which takes the strain. The learned potential PET-MAD chose each cell's endings and arrangement. Our DFT code then relaxed all but the semiconductor's middle in r²SCAN (PAW, 480 eV). A barrier joins r²SCAN's Fermi level to the bulk's HSE06 band edges through the electrostatic potential in that middle, with spin–orbit coupling in the valence edge. It and the interface energy are means of the cell's two interfaces. The interface energy is against the bulk semiconductor and the strained contact, whose strain energy is the learned potential's, at the chemical potentials given, which are in the middle of any range that is left free, and against the pure element for any added atoms. That with no reservoir has each cell at the potentials that favour it least, of those that the two crystals allow. A relaxation has settled once its forces are under 0.12 eV/Å and the next step promises under 0.03 eV, or once they are under 0.35 eV/Å and two steps have gained under 0.03 eV.", "check_against_measurements": {"summary": "This method failed its comparison with measurements on such contacts. Against 47 published barriers of cleanly laid contacts on III–V crystals, nearly all pure metals and two on an antimony-covered face, it was 0.30 eV off (root mean square), and 0.19 eV too low on average. The difference between two contacts on one crystal was 0.22 eV off, which is worse than the 0.17 eV of predicting none, though the difference between two semiconductors under one metal did beat that. These compounds, the ordered alloys and interface energies are unchecked. So these values are this method's, and aren't known to be a real contact's.", "properties": {}}, "known_limit": "Where our DFT code holds a lanthanide's 4f shell in the core, it uses pslibrary's PAW files with an added f projector. That projector was set by agreement with VASP, so a repeat in VASP isn't wholly independent.", "notes": ["the 4f electrons of Gd are held in the core, as for a trivalent atom", "every interface is clean and at 0 K; the search lets the outer 3 to 4 Å of each crystal mix, which for a reactive metal can take up most or all of the contact, as that may be only 11 Å thick", "the search is short and can miss the lowest arrangement, and the barriers have no image lowering or band bending", "the k-mesh is shifted to leave out the zone's centre, so states at a band's very edge aren't sampled; a negative barrier means that the Fermi level lies in the band, and its size is rough", "VASP supplied the band edges' small steps from the k-mesh to the true extrema, and the spin–orbit shift", "the learned potential was given Y in place of Gd"], "caution": "Some of these results are doubtful; see the notes after them.", "electron_barrier_eV": 0.19, "hole_barrier_eV": 1.15, "hse06_band_gap_eV": 1.34, "interface_energy_J_per_m2": -1.11, "interface_energy_with_no_reservoir_J_per_m2": -0.27, "values_are": "means over the cells", "cells_without_a_result": 0, "barrier_standard_error_eV": 0.34, "barrier_standard_error_is": "from the difference between a cell's two interfaces", "chemical_potentials_against_the_elements_eV": {"In": -0.38, "P": -0.38, "Gd": -0.61, "Si": -1.01}, "cells": [{"contact_face": "(10-10)", "contact_strains_percent": [-2.1, -3.0], "area_angstrom2": 104.6, "formula": "Gd56In48P54Si25", "electron_barrier_eV": 0.19, "hole_barrier_eV": 1.15, "interface_energy_J_per_m2": -1.11, "rough_electron_barriers_at_the_semiconductors_upper_and_lower_faces_from_the_field_in_its_middle_eV": [-0.16, 0.53], "k_mesh": [4, 2, 1], "largest_force_eV_per_angstrom": 0.091, "relaxation_settled": true, "thickest_mixed_layer_angstrom": 2.8, "contact_atoms": 81, "contact_atoms_over_3.6_angstrom_from_the_semiconductors": 52, "structure_from_the_learned_potential": {"lattice_angstrom": [[8.349, 0.0, 0.0], [0.0, 12.523, 0.0], [-1.096, 5.209, 43.864]], "species": ["Gd", "Gd", "Si", "Gd", "Si", "Gd", "Si", "Si", "Gd", "Gd", "Gd", "Gd", "Gd", "P", "P", "P", "Gd", "P", "Gd", "P", "P", "In", "In", "In", "Gd", "Gd", "Gd", "In", "In", "In", "P", "P", "P", "P", "P", "P", "In", "In", "In", "In", "In", "In", "P", "P", "P", "P", "P", "P", "In", "In", "In", "In", "In", "In", "P", "P", "P", "P", "P", "P", "In", "In", "In", "In", "In", "In", "P", "P", "P", "P", "P", "P", "In", "In", "In", "In", "In", "In", "P", "P", "P", "P", "P", "P", "In", "In", "In", "In", "In", "In", "P", "P", "P", "P", "P", "P", "In", "In", "In", "In", "In", "In", "P", "P", "P", "P", "P", "P", "In", "In", "In", "In", "In", "Gd", "Gd", "P", "In", "P", "P", "Gd", "Gd", "Gd", "Gd", "Si", "P", "P", "P", "Gd", "Gd", "Gd", "Gd", "Gd", "Gd", "Gd", "Gd", "Si", "Si", "Si", "Si", "Si", "Si", "Si", "Si", "Gd", "Gd", "Gd", "Gd", "Gd", "Gd", "Gd", "Gd", "Si", "Si", "Si", "Si", "Gd", "Gd", "Gd", "Gd", "Gd", "Gd", "Gd", "Gd", "Gd", "Gd", "Gd", "Gd", "Si", "Si", "Si", "Si", "Si", "Si", "Si", "Si", "Gd", "Gd", "Gd", "Gd", "Gd", "Gd", "Gd", "Gd"], "cartesian_positions_angstrom": [[7.262, 9.93, -16.244], [3.134, 6.914, -16.198], [4.224, 9.986, -16.201], [7.241, 3.765, -16.137], [6.124, 6.786, -16.155], [3.084, 0.543, -16.135], [6.109, 0.594, -16.075], [4.225, 3.754, -16.001], [0.077, 0.468, -14.267], [-0.071, 7.123, -14.202], [1.964, 3.978, -14.174], [2.326, 9.759, -13.732], [5.329, 11.213, -13.687], [7.911, 10.047, -13.635], [2.558, 6.748, -13.6], [7.555, 3.641, -13.491], [5.124, 2.16, -13.499], [2.867, 0.207, -13.443], [5.196, 5.756, -13.312], [4.338, 9.454, -11.811], [7.638, 6.683, -11.594], [7.129, 0.471, -11.528], [3.216, 3.588, -11.243], [1.628, 1.144, -11.278], [7.002, 9.508, -10.934], [2.209, 6.852, -10.854], [8.145, 3.992, -10.824], [2.155, 10.186, -10.419], [5.434, 6.319, -10.114], [5.401, 2.098, -10.092], [2.024, 4.607, -9.079], [6.35, 12.161, -9.102], [2.142, 12.398, -9.082], [6.256, 4.153, -8.754], [2.064, 8.331, -8.641], [6.169, 8.31, -8.651], [4.205, 12.515, -7.571], [4.022, 4.233, -7.375], [4.132, 8.45, -7.226], [0.031, 12.452, -7.548], [0.047, 4.131, -7.324], [-0.056, 8.309, -7.289], [4.163, 2.074, -5.997], [4.162, 6.284, -5.863], [4.177, 10.569, -5.872], [0.026, 1.99, -5.962], [0.011, 6.208, -5.864], [-0.004, 10.456, -5.902], [6.262, 10.436, -4.428], [6.262, 2.087, -4.428], [6.262, 6.262, -4.428], [2.087, 10.436, -4.428], [2.087, 2.087, -4.428], [2.087, 6.262, -4.428], [6.262, 0.0, -2.952], [6.262, 4.174, -2.952], [6.262, 8.349, -2.952], [2.087, 0.0, -2.952], [2.087, 4.174, -2.952], [2.087, 8.349, -2.952], [0.0, 8.349, -1.476], [0.0, 12.524, -1.476], [0.0, 4.174, -1.476], [4.174, 8.349, -1.476], [4.174, 12.524, -1.476], [4.174, 4.174, -1.476], [0.0, 10.436, 0.0], [0.0, 2.087, 0.0], [0.0, 6.262, 0.0], [4.174, 10.436, 0.0], [4.174, 2.087, 0.0], [4.174, 6.262, 0.0], [2.087, 6.262, 1.476], [2.087, 10.436, 1.476], [2.087, 2.087, 1.476], [6.262, 6.262, 1.476], [6.262, 10.436, 1.476], [6.262, 2.087, 1.476], [2.087, 8.349, 2.952], [2.087, 0.0, 2.952], [2.087, 4.174, 2.952], [6.262, 8.349, 2.952], [6.262, 0.0, 2.952], [6.262, 4.174, 2.952], [4.174, 4.174, 4.428], [4.174, 8.349, 4.428], [4.174, 12.524, 4.428], [0.0, 4.174, 4.428], [0.0, 8.349, 4.428], [0.0, 0.0, 4.428], [4.15, 6.278, 5.913], [4.144, 10.439, 5.945], [4.19, 2.07, 5.926], [-0.011, 6.281, 5.9], [-0.022, 10.439, 5.967], [0.046, 2.062, 5.89], [6.316, 2.075, 7.339], [6.24, 6.208, 7.338], [6.215, 10.347, 7.418], [2.104, 2.129, 7.384], [2.06, 6.275, 7.371], [2.075, 10.564, 7.433], [6.648, 4.158, 8.789], [6.142, 12.477, 8.823], [2.074, 8.429, 8.823], [2.068, 4.209, 8.868], [6.16, 8.273, 9.048], [2.08, 0.073, 9.14], [4.395, 3.736, 9.928], [0.086, 8.559, 10.325], [8.098, 12.321, 10.352], [3.834, 7.732, 10.521], [4.392, 0.532, 10.598], [6.328, 5.926, 10.894], [1.802, 2.477, 10.917], [8.207, 10.42, 12.057], [8.285, 4.264, 12.39], [8.312, 7.097, 12.454], [8.216, 1.261, 12.488], [2.507, 5.759, 12.668], [5.754, 2.714, 12.76], [2.061, 11.908, 12.858], [5.995, 8.918, 12.879], [4.892, 12.083, 13.089], [3.236, 8.902, 13.221], [3.117, 2.779, 13.386], [5.068, 5.723, 13.419], [0.913, 8.849, 14.528], [7.233, 12.059, 14.545], [0.881, 2.624, 14.783], [7.28, 5.811, 14.809], [4.08, 10.493, 15.429], [4.06, 1.097, 15.46], [4.071, 7.354, 15.509], [4.073, 4.228, 15.594], [6.631, 8.921, 15.747], [1.512, 12.037, 15.748], [1.586, 5.791, 15.84], [6.576, 2.663, 15.84], [5.734, 5.823, 17.511], [5.712, 12.04, 17.425], [2.435, 8.943, 17.445], [2.415, 2.62, 17.502], [8.289, 7.367, 17.835], [8.219, 1.076, 17.827], [8.244, 10.48, 17.786], [8.255, 4.224, 17.872], [3.062, 5.796, 18.592], [3.039, 12.039, 18.521], [5.101, 8.925, 18.536], [5.087, 2.64, 18.575], [0.795, 5.802, 20.344], [0.792, 12.037, 20.318], [7.351, 8.928, 20.326], [7.35, 2.654, 20.336], [6.122, 5.803, 20.365], [6.116, 12.033, 20.316], [2.03, 8.924, 20.337], [2.023, 2.643, 20.355], [3.044, 5.798, 22.167], [3.049, 12.042, 22.122], [5.102, 8.917, 22.153], [5.093, 2.661, 22.141], [8.259, 10.478, 22.811], [8.248, 4.229, 22.804], [8.25, 7.36, 22.817], [8.245, 1.086, 22.789], [5.708, 5.803, 23.244], [5.713, 12.037, 23.206], [2.439, 8.902, 23.244], [2.429, 2.663, 23.235], [1.529, 5.801, 24.852], [1.532, 12.059, 24.811], [6.632, 8.922, 24.847], [6.621, 2.665, 24.795], [4.077, 7.363, 25.309], [4.08, 1.087, 25.208], [4.063, 10.479, 25.236], [4.064, 4.229, 25.266], [7.214, 5.806, 25.924], [7.222, 12.012, 25.901], [0.932, 8.897, 25.978], [0.916, 2.661, 25.922]]}, "structure_relaxed_in_r2scan": {"lattice_angstrom": [[8.349, 0.0, 0.0], [0.0, 12.523, 0.0], [-1.098, 5.205, 44.001]], "species": ["Gd", "Gd", "Si", "Gd", "Si", "Gd", "Si", "Si", "Gd", "Gd", "Gd", "Gd", "Gd", "P", "P", "P", "Gd", "P", "Gd", "P", "P", "In", "In", "In", "Gd", "Gd", "Gd", "In", "In", "In", "P", "P", "P", "P", "P", "P", "In", "In", "In", "In", "In", "In", "P", "P", "P", "P", "P", "P", "In", "In", "In", "In", "In", "In", "P", "P", "P", "P", "P", "P", "In", "In", "In", "In", "In", "In", "P", "P", "P", "P", "P", "P", "In", "In", "In", "In", "In", "In", "P", "P", "P", "P", "P", "P", "In", "In", "In", "In", "In", "In", "P", "P", "P", "P", "P", "P", "In", "In", "In", "In", "In", "In", "P", "P", "P", "P", "P", "P", "In", "In", "In", "In", "In", "Gd", "Gd", "P", "In", "P", "P", "Gd", "Gd", "Gd", "Gd", "Si", "P", "P", "P", "Gd", "Gd", "Gd", "Gd", "Gd", "Gd", "Gd", "Gd", "Si", "Si", "Si", "Si", "Si", "Si", "Si", "Si", "Gd", "Gd", "Gd", "Gd", "Gd", "Gd", "Gd", "Gd", "Si", "Si", "Si", "Si", "Gd", "Gd", "Gd", "Gd", "Gd", "Gd", "Gd", "Gd", "Gd", "Gd", "Gd", "Gd", "Si", "Si", "Si", "Si", "Si", "Si", "Si", "Si", "Gd", "Gd", "Gd", "Gd", "Gd", "Gd", "Gd", "Gd"], "cartesian_positions_angstrom": [[7.256, 9.916, -16.271], [3.18, 6.9, -16.216], [4.214, 9.968, -16.234], [7.22, 3.762, -16.163], [6.118, 6.77, -16.223], [3.09, 0.522, -16.134], [6.103, 0.567, -16.095], [4.241, 3.794, -16.046], [0.066, 0.419, -14.269], [-0.064, 7.003, -14.273], [1.966, 3.853, -14.226], [2.257, 9.749, -13.804], [5.293, 11.158, -13.685], [7.857, 9.996, -13.659], [2.563, 6.704, -13.6], [7.536, 3.714, -13.507], [5.142, 2.164, -13.499], [2.845, 0.271, -13.429], [5.225, 5.753, -13.263], [4.301, 9.438, -11.807], [7.643, 6.707, -11.583], [7.141, 0.492, -11.498], [3.22, 3.64, -11.255], [1.636, 1.179, -11.26], [7.002, 9.554, -10.932], [2.194, 6.908, -10.835], [8.154, 4.005, -10.814], [2.051, 10.214, -10.469], [5.456, 6.316, -10.084], [5.401, 2.138, -10.124], [2.047, 4.613, -9.041], [6.344, 12.157, -9.093], [2.147, 12.398, -9.083], [6.26, 4.144, -8.737], [2.063, 8.416, -8.619], [6.152, 8.296, -8.63], [4.217, 12.517, -7.59], [4.035, 4.23, -7.36], [4.123, 8.462, -7.21], [0.042, 12.445, -7.562], [0.062, 4.133, -7.318], [-0.064, 8.31, -7.294], [4.163, 2.069, -5.977], [4.163, 6.286, -5.849], [4.177, 10.587, -5.857], [0.027, 1.987, -5.953], [0.012, 6.21, -5.852], [-0.005, 10.458, -5.89], [6.262, 10.436, -4.428], [6.262, 2.087, -4.428], [6.262, 6.262, -4.428], [2.087, 10.436, -4.428], [2.087, 2.087, -4.428], [2.087, 6.262, -4.428], [6.262, 0.0, -2.952], [6.262, 4.174, -2.952], [6.262, 8.349, -2.952], [2.087, 0.0, -2.952], [2.087, 4.174, -2.952], [2.087, 8.349, -2.952], [0.0, 8.349, -1.476], [0.0, 12.524, -1.476], [0.0, 4.174, -1.476], [4.174, 8.349, -1.476], [4.174, 12.524, -1.476], [4.174, 4.174, -1.476], [0.0, 10.436, 0.0], [0.0, 2.087, 0.0], [0.0, 6.262, 0.0], [4.174, 10.436, 0.0], [4.174, 2.087, 0.0], [4.174, 6.262, 0.0], [2.087, 6.262, 1.476], [2.087, 10.436, 1.476], [2.087, 2.087, 1.476], [6.262, 6.262, 1.476], [6.262, 10.436, 1.476], [6.262, 2.087, 1.476], [2.087, 8.349, 2.952], [2.087, 0.0, 2.952], [2.087, 4.174, 2.952], [6.262, 8.349, 2.952], [6.262, 0.0, 2.952], [6.262, 4.174, 2.952], [4.174, 4.174, 4.428], [4.174, 8.349, 4.428], [4.174, 12.524, 4.428], [0.0, 4.174, 4.428], [0.0, 8.349, 4.428], [0.0, 0.0, 4.428], [4.142, 6.281, 5.9], [4.149, 10.44, 5.933], [4.185, 2.071, 5.914], [-0.016, 6.282, 5.895], [-0.023, 10.442, 5.948], [0.033, 2.066, 5.874], [6.309, 2.096, 7.336], [6.23, 6.239, 7.34], [6.221, 10.34, 7.424], [2.086, 2.107, 7.375], [2.055, 6.265, 7.376], [2.073, 10.562, 7.428], [6.633, 4.173, 8.755], [6.162, 12.496, 8.796], [2.055, 8.42, 8.809], [2.116, 4.189, 8.824], [6.129, 8.305, 9.057], [2.072, 0.057, 9.112], [4.409, 3.714, 9.984], [0.073, 8.536, 10.328], [8.084, 12.339, 10.366], [3.772, 7.777, 10.546], [4.397, 0.53, 10.543], [6.27, 5.929, 10.816], [1.846, 2.454, 10.858], [8.222, 10.418, 12.033], [8.259, 4.24, 12.232], [8.31, 7.038, 12.4], [8.231, 1.316, 12.444], [2.478, 5.667, 12.703], [5.742, 2.732, 12.764], [2.077, 11.947, 12.808], [6.006, 8.891, 12.834], [4.906, 12.068, 13.044], [3.258, 8.922, 13.164], [3.126, 2.752, 13.39], [5.059, 5.741, 13.401], [0.911, 8.851, 14.488], [7.255, 12.07, 14.513], [0.862, 2.691, 14.748], [7.307, 5.754, 14.757], [4.092, 10.5, 15.392], [4.058, 1.085, 15.483], [4.071, 7.357, 15.488], [4.094, 4.228, 15.611], [6.654, 8.924, 15.731], [1.507, 12.015, 15.741], [1.585, 5.771, 15.801], [6.587, 2.66, 15.815], [5.746, 5.838, 17.514], [5.718, 12.027, 17.413], [2.444, 8.957, 17.421], [2.415, 2.616, 17.503], [8.298, 7.366, 17.834], [8.226, 1.074, 17.833], [8.247, 10.475, 17.796], [8.251, 4.225, 17.885], [3.061, 5.801, 18.585], [3.025, 12.033, 18.519], [5.132, 8.924, 18.521], [5.105, 2.636, 18.576], [0.786, 5.798, 20.369], [0.775, 12.034, 20.349], [7.378, 8.927, 20.353], [7.375, 2.65, 20.364], [6.116, 5.807, 20.389], [6.103, 12.026, 20.335], [2.052, 8.928, 20.348], [2.043, 2.648, 20.378], [3.053, 5.808, 22.205], [3.053, 12.047, 22.157], [5.106, 8.909, 22.18], [5.097, 2.661, 22.18], [8.27, 10.475, 22.854], [8.254, 4.232, 22.848], [8.257, 7.362, 22.855], [8.239, 1.086, 22.83], [5.708, 5.808, 23.296], [5.711, 12.026, 23.248], [2.448, 8.885, 23.278], [2.435, 2.657, 23.282], [1.532, 5.806, 24.947], [1.532, 12.054, 24.892], [6.635, 8.917, 24.931], [6.62, 2.674, 24.857], [4.081, 7.356, 25.397], [4.09, 1.083, 25.278], [4.05, 10.459, 25.272], [4.067, 4.232, 25.317], [7.218, 5.832, 26.018], [7.213, 11.988, 25.964], [0.937, 8.913, 26.052], [0.916, 2.665, 26.005]]}}], "notes_on_the_results": {"notes": ["in cell 1 the two interfaces together are rich in the semiconductor's anions, as the search could choose among a face's endings and add atoms; a real contact with fewer to draw on could have another barrier", "at electron barriers under 0.09 eV the Fermi level is inside r²SCAN's own conduction band, whose electrons may hold the barrier up", "in its cell the two crystals have mixed, so the interface isn't abrupt: the barrier there is that of the mixed layer found, and not of the contact's own crystal and face, and the interface energy includes the heat of that reaction, as far as this thin cell and short search let it go", "the search could add or remove atoms at the chemical potentials given, as if from a reservoir, and the interface energy includes what that gained; had the two crystals been their only source, with pure elements left over, the same cells would give −0.27 J/m², or less if those elements reacted in turn"]}, "run_times": ["structure search with the learned potential PET-MAD (183 atoms): 983 s on 16 vCPUs (AMD EPYC).", "r²SCAN relaxation in our DFT code (183 atoms): 2,141 s on 16 vCPUs (AMD EPYC).", "r²SCAN single point in our DFT code (183 atoms): 281 s on 60 vCPUs (AMD EPYC)."]}